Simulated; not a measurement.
{"formula": "Fe5Co6Si", "space_group": "Immm", "property": "magnetocrystalline anisotropy and orbital moments", "method": {"name": "r²SCAN with spin–orbit coupling, in the projected form, by second variation, summed by tetrahedra, without the spins' canting", "program": "dft", "known_error": "On 20 ferromagnetic metals in our tests, given their measured structures and orders, it had the measured easy direction for 16 and the anisotropy constant within a factor of two for 10, but another order can reverse its sign. r²SCAN has no unique form for spins that can tilt. On 60 random magnets with small cells, in the DFT code but with smearing, older PAW data and coarser k-meshes, the spin–orbit part in its multicollinear form, which we trust less, differed from the projected form's by a median of 21%, and had the other sign for 6."}, "notes": ["The anisotropy field is 2K/M, the magnetic hardness is √(K/μ₀M²), and the bound on the energy product is for a coercivity as large as that field.", "The anisotropy is for 0 K, and includes the dipolar energy. We haven't tested the orbital moments against measurements.", "An element's sites are numbered as they come in the structure.", "The remaining notes are on the crystal's structure and ground state.", "r²SCAN puts the magnetic metals Cr, Fe and Co too low in energy beside many of their compounds, so one that has been made can seem unstable, most of all where that element is among its competing phases.", "r²SCAN can give a metal moments that are too large, or that the real one lacks, and can choose the wrong order."], "values": {"anisotropy_constant_MJ_per_m3": 0.12, "anisotropy_energy_meV_per_magnetic_atom": 0.0094, "easy_axis": "c", "hard_axis": "a", "direction_is_clear_of_the_k_point_error": true, "anisotropy_field_T": 0.14, "magnetic_hardness_parameter": 0.18, "bound_on_the_energy_product_kJ_per_m3": 228, "spin_magnetisation_T": 2.17, "orbital_moments_μB": {"spins along c": {"Fe1": 0.046, "Fe2": 0.053, "Fe3": 0.054, "Co1": 0.048, "Co2": 0.062, "Si": -0.003}, "spins along b": {"Fe1": 0.053, "Fe2": 0.048, "Fe3": 0.052, "Co1": 0.055, "Co2": 0.059, "Si": -0.003}}}, "structure": {"cell": {"a": 3.999, "b": 5.653, "c": 12.004}, "sites": [["Fe", "2a", 0, 0, 0], ["Fe", "4i", 0, 0, 0.3333], ["Fe", "4j", 0.5, 0, 0.1668], ["Co", "4h", 0, 0.2485, 0.5], ["Co", "8l", 0, 0.2503, 0.1664], ["Si", "2d", 0.5, 0, 0.5]], "relaxed_in": "r²SCAN", "starting_structure": "a calculated one from the Alexandria database"}, "ground_state": {"method": "r²SCAN", "program": "dft", "energy_above_hull_meV_per_atom": 13, "magnetic_order": "ferromagnetic"}, "notes_on_the_results": {"notes": ["Spin–orbit coupling is added to the collinear state by second variation. In r²SCAN the spin moments within atomic spheres are Fe1 3.09, Fe2 3.08, Fe3 3.14, Co1 1.74, Co2 1.86 μB. The magnetic atoms are taken to be those of Fe1, Fe2, Fe3, Co1 and Co2.", "The easiest direction is c. Spins along b cost 0.0094 meV per magnetic atom more, and along a, the hardest, 0.0099. The barrier between the first two is K = 0.122 MJ/m³, to within about 0.028 from the k-points and how they are summed.", "In meV per magnetic atom, the energy along b less that along c is made of +0.0106 from spin–orbit coupling in second variation with smearing, −0.0003 from removing the smearing and −0.0009 from the dipolar fields between the atoms (without a sample's shape). Half the change in each element's spin–orbit energy is Fe +0.0114, Co −0.0010, Si +0.0000. That splits what two elements cause together equally between them, and would add up to the first part if second order were exact.", "Orbital moments are means over a site's atoms, projected on orthogonalised (Löwdin) atomic orbitals, in second variation, and positive where parallel to the atom's spin.", "The dipolar part is summed over the spin density of the run without spin–orbit coupling. It leaves out each atom's field on itself, taking an atom to be all the points that lie nearest to it.", "In its projected form, r²SCAN sees the spin density only along the direction that is being tested, so a tilt of the spins away from that direction has no exchange field. Symmetry lets the spins cant when they lie along some of these directions. The projected form leaves out the energy of that canting, which can exceed the whole anisotropy, and reverse its sign.", "The finest k-mesh has 3,072 points. The directions' energies are summed on it by tetrahedra, which have no smearing but converge more slowly with the k-mesh. The density, the spin and orbital moments and the elements' shares have a Gaussian smearing of 0.1 eV. The PAW data and the cutoff, of 561 eV, are the defaults of the DFT code."]}, "run_times": {"this_property": ["r²SCAN single point (12 atoms, 384 k-points, spin-polarised): 14 s on 8 vCPUs (AMD EPYC).", "NumPy and SciPy, dipolar sum over the spin density: 2 s on 8 vCPUs (AMD EPYC).", "r²SCAN single point with force-theorem magnetic anisotropy, continued from the converged state, 2 runs (12 atoms, 384 k-points, spin-polarised): 49 s and 3.0 min (3,072-point k-mesh for the non-self-consistent bands) on 8 vCPUs (AMD EPYC).", "Together these used 33 vCPU-minutes."]}}